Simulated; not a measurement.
{"series": "Capture at the levels of Nb_Si in 4H-SiC", "what_changes": "the charge", "about": "These values are gathered from the members' own records, and the series may have further members that aren't given here. A pair of members is compared in the methods that have both. The methods disagree on it if two put it in opposite orders, each by more than any stated margin, and it's otherwise too close to tell if one is within that margin. Signs are counted likewise. A percentage is null where the mean size is within the margin. Agreement between methods doesn't show that they're right.", "quantities": [{"quantity": "the level above the valence band, in eV", "methods_and_checks": ["DFT, in supercells of 120 to 224 sites, with the screened hybrid HSE06, r²SCAN with 1/ε∞ of exact exchange (DD-r²SCAN), the middle-range hybrid HISS and plain r²SCAN. Each has its own band edges and its own curves, along the line between the two charges' minima. A small v is a vacancy. HSE06's levels passed their lab check, missing 55 measured ones, mostly in Si, Ge and GaN, by 0.13 eV on average (10% of the gap), while HISS's and r²SCAN's failed it. HSE06's differences within a host missed by 0.14 eV, nearly their own mean size, its only three in oxides were about 0.4 eV too shallow, and no gate oxide or silicon nitride was checked."], "members": [{"member": "(+1/0)", "note": "It lies on the quasi-cubic site of Si.", "HSE06": 2.1, "DD-r²SCAN": 2.22, "HISS": 2.28, "r²SCAN": 1.78}, {"member": "(0/-1)", "note": "It lies on the quasi-cubic site of Si.", "HSE06": 2.82, "DD-r²SCAN": 2.94, "HISS": 3.13, "r²SCAN": 2.42}], "agreement": {"margin": 0.03, "all methods": {"on_each_member's_sign": {"agree": 2, "disagree": 0}, "on_each_pair's_order": {"disagree": 0}}, "DD-r²SCAN against HSE06": {"on_each_member's_sign": {"agree": 2, "disagree": 0}, "on_each_pair's_order": {"disagree": 0}, "mean_difference": 0.12, "mean_absolute_difference_as_percent_of_the_mean_size": 4.9, "mean_absolute_difference_in_changes_between_members_as_percent_of_their_mean_size": 0.0}, "HISS against HSE06": {"on_each_member's_sign": {"agree": 2, "disagree": 0}, "on_each_pair's_order": {"disagree": 0}, "mean_difference": 0.245, "mean_absolute_difference_as_percent_of_the_mean_size": 10.0, "mean_absolute_difference_in_changes_between_members_as_percent_of_their_mean_size": 18.1}, "r²SCAN against HSE06": {"on_each_member's_sign": {"agree": 2, "disagree": 0}, "on_each_pair's_order": {"disagree": 0}, "mean_difference": -0.36, "mean_absolute_difference_as_percent_of_the_mean_size": 14.6, "mean_absolute_difference_in_changes_between_members_as_percent_of_their_mean_size": 11.1}}}, {"quantity": "the mean of the two charges' relaxation energies, in eV", "methods_and_checks": ["DFT, in supercells of 120 to 224 sites, with the screened hybrid HSE06, r²SCAN with 1/ε∞ of exact exchange (DD-r²SCAN), the middle-range hybrid HISS and plain r²SCAN. Each has its own band edges and its own curves, along the line between the two charges' minima. A small v is a vacancy. These missed their lab check: 20 in HSE06, mostly in GaN, were too large by 0.17 eV on average (53% of their mean), as an offset and not a factor, though changes within a host were good to 28%."], "members": [{"member": "(+1/0)", "note": "It lies on the quasi-cubic site of Si.", "HSE06": 0.36, "DD-r²SCAN": 0.36, "HISS": 0.39, "r²SCAN": 0.33}, {"member": "(0/-1)", "note": "It lies on the quasi-cubic site of Si.", "HSE06": 0.35, "DD-r²SCAN": 0.35, "HISS": 0.39, "r²SCAN": 0.32}], "agreement": {"margin": 0.03, "all methods": {"on_each_member's_sign": {"agree": 2, "disagree": 0}, "on_each_pair's_order": {"agree": 0, "disagree": 0}}, "DD-r²SCAN against HSE06": {"on_each_member's_sign": {"agree": 2, "disagree": 0}, "on_each_pair's_order": {"agree": 0, "disagree": 0}, "mean_difference": 0.0, "mean_absolute_difference_as_percent_of_the_mean_size": 0.0, "mean_absolute_difference_in_changes_between_members_as_percent_of_their_mean_size": null}, "HISS against HSE06": {"on_each_member's_sign": {"agree": 2, "disagree": 0}, "on_each_pair's_order": {"agree": 0, "disagree": 0}, "mean_difference": 0.035, "mean_absolute_difference_as_percent_of_the_mean_size": 9.9, "mean_absolute_difference_in_changes_between_members_as_percent_of_their_mean_size": null}, "r²SCAN against HSE06": {"on_each_member's_sign": {"agree": 2, "disagree": 0}, "on_each_pair's_order": {"agree": 0, "disagree": 0}, "mean_difference": -0.03, "mean_absolute_difference_as_percent_of_the_mean_size": 8.5, "mean_absolute_difference_in_changes_between_members_as_percent_of_their_mean_size": null}}}, {"quantity": "the classical barrier to capturing an electron, in eV, where the level is in the gap and the curves give one under 2.5", "methods_and_checks": ["DFT, in supercells of 120 to 224 sites, with the screened hybrid HSE06, r²SCAN with 1/ε∞ of exact exchange (DD-r²SCAN), the middle-range hybrid HISS and plain r²SCAN. Each has its own band edges and its own curves, along the line between the two charges' minima. A small v is a vacancy. These missed their lab check: half of 16 in HSE06 were 0.12 to 2.3 eV where the measured activation energy is under 0.09, so a high one doesn't show that the real capture is slow."], "members": [{"member": "(+1/0)", "note": "It lies on the quasi-cubic site of Si. HSE06's, DD-r²SCAN's and HISS's rest on an extended curve."}, {"member": "(0/-1)", "note": "It lies on the quasi-cubic site of Si.", "HSE06": 0.0, "DD-r²SCAN": 0.05, "HISS": 0.03, "r²SCAN": 0.01}]}]}